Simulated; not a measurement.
{"material": "VB on 4H-SiC(0001)", "family": "contacts to silicon carbide", "design": {"semiconductor": "4H-SiC", "face": "(0001)", "contact": "VB"}, "name": "VB on 4H-SiC(0001)", "semiconductor": "4H-SiC", "semiconductor_face": "(0001)", "contact": "VB", "contact_structure": "relaxed from COD 2107291", "contact_space_group": "Cmcm", "spin": "none, so any magnetic order is left out", "terminating_element": null, "segregated_element": null, "method": "Periodic cells of alternating semiconductor and contact, each with two interfaces and its own orientation of the contact, which takes the strain. The learned potential PET-MAD chose each cell's endings and arrangement. Our DFT code then relaxed all but the semiconductor's middle in r²SCAN (PAW, 480 eV). A barrier joins r²SCAN's Fermi level to the bulk's HSE06 band edges through the electrostatic potential in that middle, with spin–orbit coupling in the valence edge. It is the named face's, and the interface energy is the mean of that face's and the opposite one's. The interface energy is against the bulk semiconductor and the strained contact, whose strain energy is the learned potential's, at the chemical potentials given, which are in the middle of any range that is left free, and against the pure element for any added atoms. That with no reservoir has each cell at the potentials that favour it least, of those that the two crystals allow. A relaxation has settled once its forces are under 0.12 eV/Å and the next step promises under 0.03 eV, or once they are under 0.35 eV/Å and two steps have gained under 0.03 eV.", "check_against_measurements": {"summary": "This method failed its comparison with measurements on such contacts. Against 8 published barriers of cleanly laid or reacted contacts on bare 6H-SiC, it was 0.39 eV off (root mean square), and 0.18 eV too high on average. Seven more, on oxygen-covered 3C-SiC, were 0.71 eV too low. Over all 15, the difference between two contacts was 0.51 eV off, which is worse than the 0.41 eV of predicting none, and had the right sign in only 12 of 23 pairs that differ by 0.2 eV or more. Most compounds, and interface energies, are unchecked. The calculated gaps are 0.11 to 0.14 eV under the measured ones in Hara's thesis (Kyoto University). So these values are this method's, and aren't known to be a real contact's.", "properties": {}}, "notes": ["with one cell, the barrier is that of the arrangement found, and another search could give a different one", "on this polar face the barrier is rough, as the potential's slope in the semiconductor's middle is followed in a straight line to the face", "every interface is clean and at 0 K; the search lets the outer 3 to 4 Å of each crystal mix, which for a reactive metal can take up most or all of the contact, as that may be only 11 Å thick", "the search is short and can miss the lowest arrangement, and the barriers have no image lowering or band bending", "the k-mesh is shifted to leave out the zone's centre, so states at a band's very edge aren't sampled; a negative barrier means that the Fermi level lies in the band, and its size is rough", "VASP supplied the band edges' small steps from the k-mesh to the true extrema, and the spin–orbit shift", "the search could add or remove outer atoms, so the element that meets the contact needn't be the one that usually ends this face"], "electron_barrier_eV": 1.14, "hole_barrier_eV": 1.99, "hse06_band_gap_eV": 3.14, "interface_energy_J_per_m2": 3.11, "interface_energy_with_no_reservoir_J_per_m2": 3.46, "values_are": "means over the cells", "cells_without_a_result": 0, "barrier_standard_error_eV": 0.27, "barrier_standard_error_is": "from the 0.27 eV by which such a contact's cells usually scatter", "chemical_potentials_against_the_elements_eV": {"Si": -0.36, "C": -0.36, "V": -0.92, "B": -0.92}, "cells": [{"contact_face": "(111)", "contact_strains_percent": [6.6, 2.3], "area_angstrom2": 57.4, "formula": "C56B42Si63V42", "electron_barrier_eV": 1.14, "hole_barrier_eV": 1.99, "interface_energy_J_per_m2": 3.11, "rough_electron_barrier_at_the_opposite_face_eV": 0.99, "k_mesh": [6, 4, 1], "largest_force_eV_per_angstrom": 0.052, "relaxation_settled": true, "thickest_mixed_layer_angstrom": 0.0, "contact_atoms": 84, "contact_atoms_over_3.6_angstrom_from_the_semiconductors": 59, "structure_from_the_learned_potential": {"lattice_angstrom": [[0.0, 5.327, 0.0], [-10.765, -2.664, 0.0], [3.292, -0.198, 36.331]], "species": ["B", "B", "B", "V", "V", "V", "V", "V", "V", "B", "B", "B", "B", "B", "B", "V", "V", "V", "V", "V", "V", "B", "B", "B", "Si", "Si", "Si", "Si", "Si", "Si", "Si", "C", "C", "C", "C", "C", "C", "C", "Si", "Si", "Si", "Si", "Si", "Si", "Si", "C", "C", "C", "C", "C", "C", "C", "Si", "Si", "Si", "Si", "Si", "Si", "Si", "C", "C", "C", "C", "C", "C", "C", "Si", "Si", "Si", "Si", "Si", "Si", "Si", "C", "C", "C", "C", "C", "C", "C", "Si", "Si", "Si", "Si", "Si", "Si", "Si", "C", "C", "C", "C", "C", "C", "C", "Si", "Si", "Si", "Si", "Si", "Si", "Si", "C", "C", "C", "C", "C", "C", "C", "Si", "Si", "Si", "Si", "Si", "Si", "Si", "C", "C", "C", "C", "C", "C", "C", "Si", "Si", "Si", "Si", "Si", "Si", "Si", "C", "C", "C", "C", "C", "C", "C", "Si", "Si", "Si", "Si", "Si", "Si", "Si", "B", "B", "V", "B", "V", "V", "V", "B", "V", "V", "B", "B", "B", "B", "B", "V", "V", "V", "V", "V", "V", "B", "B", "B", "B", "B", "B", "V", "V", "V", "V", "V", "V", "B", "B", "B", "B", "B", "B", "V", "V", "V", "V", "V", "V", "B", "B", "B", "B", "B", "B", "V", "V", "V", "V", "V", "V", "B", "B", "B"], "cartesian_positions_angstrom": [[-5.83, 0.534, -13.999], [-2.238, 3.218, -14.002], [-9.41, -2.125, -14.001], [-8.036, -0.275, -13.839], [-4.458, 2.402, -13.833], [-0.857, 5.072, -13.819], [-0.117, 2.352, -13.457], [-3.715, -0.306, -13.41], [-7.284, 2.337, -13.403], [-2.345, 1.576, -13.291], [-5.901, -1.119, -13.27], [-9.504, 1.564, -13.274], [-7.184, -1.272, -12.054], [-3.653, 1.45, -12.041], [-0.009, 4.095, -11.996], [-5.948, 0.583, -11.76], [-2.24, 3.318, -11.755], [-9.346, -2.018, -11.728], [-8.686, 0.564, -11.501], [-1.574, 0.687, -11.474], [-5.048, 3.281, -11.401], [-0.086, 2.421, -11.33], [-3.638, -0.162, -11.171], [-7.256, 2.452, -11.128], [-7.517, -0.991, -9.963], [-3.247, 1.834, -9.9], [-10.739, -1.442, -9.71], [-1.225, 4.37, -9.69], [-5.844, 1.855, -9.663], [-9.599, 1.753, -9.67], [-4.929, -0.485, -9.643], [-7.666, -0.914, -7.961], [-3.088, 1.786, -7.922], [-10.758, -0.934, -7.889], [-6.14, 1.807, -7.833], [-4.635, -0.825, -7.83], [-1.557, 4.415, -7.833], [-9.216, 1.756, -7.831], [-7.68, 0.868, -7.284], [-3.094, 3.557, -7.269], [-1.557, 0.877, -7.258], [-9.203, -1.793, -7.252], [-0.003, 3.521, -7.236], [-6.159, 3.576, -7.218], [-4.6, 0.926, -7.188], [-1.544, 0.89, -5.362], [-9.217, -1.776, -5.359], [-10.766, 0.872, -5.35], [-6.156, 3.559, -5.342], [-7.681, 0.876, -5.375], [-3.087, 3.551, -5.366], [-4.606, 0.901, -5.325], [-10.764, -0.896, -4.722], [-7.691, -0.886, -4.716], [-9.223, 1.767, -4.731], [-4.613, -0.884, -4.716], [-6.156, 1.777, -4.718], [-1.542, 4.435, -4.729], [-3.07, 1.784, -4.713], [-10.765, -0.888, -2.836], [-7.69, -0.888, -2.836], [-9.227, 1.776, -2.836], [-4.614, -0.888, -2.836], [-6.152, 1.776, -2.836], [-1.538, 4.44, -2.836], [-3.076, 1.776, -2.836], [-9.227, 0.0, -2.205], [-6.152, 0.0, -2.205], [-7.69, 2.664, -2.205], [-3.076, 0.0, -2.205], [-4.614, 2.664, -2.205], [0.0, 0.0, -2.205], [-1.538, 2.664, -2.205], [-9.227, 0.0, -0.312], [-6.152, 0.0, -0.312], [-7.69, 2.664, -0.312], [-3.076, 0.0, -0.312], [-4.614, 2.664, -0.312], [0.0, 0.0, -0.312], [-1.538, 2.664, -0.312], [-10.765, -0.888, 0.312], [-7.69, -0.888, 0.312], [-9.227, 1.776, 0.312], [-4.614, -0.888, 0.312], [-6.152, 1.776, 0.312], [-1.538, 4.44, 0.312], [-3.076, 1.776, 0.312], [-10.765, -0.888, 2.199], [-7.69, -0.888, 2.199], [-9.227, 1.776, 2.199], [-4.614, -0.888, 2.199], [-6.152, 1.776, 2.199], [-1.538, 4.44, 2.199], [-3.076, 1.776, 2.199], [-1.538, 0.888, 2.83], [-9.227, -1.776, 2.83], [-10.765, 0.888, 2.83], [-6.152, 3.552, 2.83], [-7.69, 0.888, 2.83], [-3.076, 3.552, 2.83], [-4.614, 0.888, 2.83], [-1.538, 0.889, 4.736], [-9.231, -1.776, 4.727], [-10.762, 0.886, 4.727], [-6.153, 3.555, 4.722], [-7.686, 0.892, 4.728], [-3.074, 3.552, 4.721], [-4.612, 0.89, 4.73], [-10.764, -0.887, 5.36], [-7.695, -0.886, 5.34], [-9.226, 1.774, 5.348], [-4.611, -0.894, 5.342], [-6.147, 1.785, 5.349], [-1.535, 4.435, 5.35], [-3.078, 1.783, 5.353], [-7.698, -0.881, 7.227], [-4.61, -0.898, 7.229], [-1.537, 4.429, 7.238], [-6.146, 1.792, 7.246], [-9.225, 1.776, 7.243], [-3.083, 1.788, 7.251], [-10.757, -0.888, 7.265], [-6.149, 0.0, 7.819], [-3.075, 0.006, 7.838], [-7.696, 2.677, 7.859], [-0.004, 5.316, 7.867], [-1.539, 2.652, 7.888], [-9.216, 0.012, 7.891], [-4.614, 2.671, 7.911], [-6.142, -0.01, 9.671], [-3.084, 0.003, 9.7], [-0.026, 5.292, 9.759], [-7.708, 2.677, 9.764], [-1.531, 2.618, 9.809], [-9.2, 0.014, 9.834], [-4.627, 2.658, 9.892], [-4.613, -0.821, 10.374], [-7.614, -0.886, 10.377], [-6.214, 1.719, 10.37], [-1.606, 4.392, 10.395], [-10.726, -0.94, 10.416], [-9.251, 1.82, 10.436], [-3.067, 1.728, 10.505], [-6.373, 1.158, 12.301], [-2.709, 3.846, 12.331], [-4.883, 2.939, 12.34], [-10.093, -1.52, 12.337], [-8.639, 0.229, 12.369], [-1.402, 0.287, 12.604], [-7.858, 2.9, 12.66], [-2.837, 2.101, 12.76], [-4.218, 0.191, 12.808], [-0.661, 2.904, 12.857], [-10.076, 2.106, 12.859], [-6.465, -0.546, 12.84], [-7.74, -0.686, 14.169], [-4.138, 1.99, 14.182], [-0.54, 4.633, 14.279], [-6.371, 1.2, 14.378], [-9.94, -1.478, 14.428], [-2.795, 3.834, 14.441], [-9.207, 1.142, 14.751], [-5.633, 3.803, 14.742], [-2.038, 1.131, 14.784], [-7.834, 2.993, 14.917], [-4.253, 0.338, 14.949], [-0.66, 2.99, 14.99], [-1.95, 2.898, 16.269], [-9.11, 2.893, 16.24], [-5.54, 0.235, 16.228], [-0.573, 4.769, 16.447], [-7.749, -0.564, 16.398], [-4.173, 2.102, 16.414], [-3.424, -0.61, 16.817], [-10.593, -0.616, 16.824], [-7.009, 2.055, 16.8], [-2.049, 1.252, 17.009], [-9.218, 1.251, 16.986], [-5.638, 3.916, 16.977], [-3.346, 1.159, 18.271], [-10.509, 1.158, 18.273], [-6.928, -1.503, 18.257], [-1.967, 3.025, 18.455], [-9.136, 3.027, 18.442], [-5.556, 0.36, 18.436], [-4.811, 2.973, 18.838], [-1.222, 0.31, 18.853], [-8.395, 0.312, 18.838], [-3.439, -0.488, 19.022], [-10.613, -0.484, 19.025], [-7.024, 2.178, 19.012], [-4.731, -0.588, 20.289], [-1.141, 2.08, 20.299], [-8.316, 2.085, 20.292], [-3.355, 1.279, 20.476], [-10.531, 1.291, 20.476], [-6.942, -1.38, 20.47], [-6.193, 1.234, 20.86], [-2.608, 3.894, 20.871], [-9.789, -1.427, 20.862], [-4.822, 3.088, 21.049], [-1.239, 0.433, 21.057], [-8.42, 0.446, 21.043]]}, "structure_relaxed_in_r2scan": {"lattice_angstrom": [[0.0, 5.327, 0.0], [-10.765, -2.664, 0.0], [3.291, -0.194, 36.278]], "species": ["B", "B", "B", "V", "V", "V", "V", "V", "V", "B", "B", "B", "B", "B", "B", "V", "V", "V", "V", "V", "V", "B", "B", "B", "Si", "Si", "Si", "Si", "Si", "Si", "Si", "C", "C", "C", "C", "C", "C", "C", "Si", "Si", "Si", "Si", "Si", "Si", "Si", "C", "C", "C", "C", "C", "C", "C", "Si", "Si", "Si", "Si", "Si", "Si", "Si", "C", "C", "C", "C", "C", "C", "C", "Si", "Si", "Si", "Si", "Si", "Si", "Si", "C", "C", "C", "C", "C", "C", "C", "Si", "Si", "Si", "Si", "Si", "Si", "Si", "C", "C", "C", "C", "C", "C", "C", "Si", "Si", "Si", "Si", "Si", "Si", "Si", "C", "C", "C", "C", "C", "C", "C", "Si", "Si", "Si", "Si", "Si", "Si", "Si", "C", "C", "C", "C", "C", "C", "C", "Si", "Si", "Si", "Si", "Si", "Si", "Si", "C", "C", "C", "C", "C", "C", "C", "Si", "Si", "Si", "Si", "Si", "Si", "Si", "B", "B", "V", "B", "V", "V", "V", "B", "V", "V", "B", "B", "B", "B", "B", "V", "V", "V", "V", "V", "V", "B", "B", "B", "B", "B", "B", "V", "V", "V", "V", "V", "V", "B", "B", "B", "B", "B", "B", "V", "V", "V", "V", "V", "V", "B", "B", "B", "B", "B", "B", "V", "V", "V", "V", "V", "V", "B", "B", "B"], "cartesian_positions_angstrom": [[-5.819, 0.522, -13.975], [-2.224, 3.208, -13.977], [-9.401, -2.137, -13.982], [-8.027, -0.295, -13.804], [-4.449, 2.394, -13.801], [-0.849, 5.066, -13.795], [-0.12, 2.34, -13.449], [-3.713, -0.312, -13.379], [-7.281, 2.325, -13.372], [-2.339, 1.576, -13.265], [-5.898, -1.126, -13.24], [-9.491, 1.555, -13.268], [-7.191, -1.288, -12.008], [-3.627, 1.448, -12.009], [-0.004, 4.096, -11.98], [-5.93, 0.548, -11.739], [-2.21, 3.318, -11.716], [-9.368, -2.051, -11.711], [-8.691, 0.558, -11.501], [-1.53, 0.652, -11.491], [-5.028, 3.272, -11.402], [-0.075, 2.418, -11.359], [-3.618, -0.169, -11.163], [-7.252, 2.438, -11.128], [-7.638, -0.935, -9.932], [-3.195, 1.873, -9.896], [-10.738, -1.416, -9.723], [-1.229, 4.345, -9.67], [-5.86, 1.848, -9.673], [-9.619, 1.71, -9.662], [-4.892, -0.524, -9.651], [-7.669, -0.913, -7.961], [-3.089, 1.795, -7.927], [-10.758, -0.929, -7.898], [-6.139, 1.809, -7.838], [-4.638, -0.822, -7.83], [-1.568, 4.428, -7.818], [-9.216, 1.763, -7.82], [-7.681, 0.878, -7.286], [-3.096, 3.564, -7.265], [-1.56, 0.885, -7.261], [-9.209, -1.793, -7.252], [-0.008, 3.533, -7.243], [-6.161, 3.577, -7.227], [-4.6, 0.93, -7.195], [-1.544, 0.895, -5.358], [-9.219, -1.771, -5.355], [-10.768, 0.874, -5.348], [-6.157, 3.56, -5.343], [-7.679, 0.876, -5.372], [-3.092, 3.552, -5.359], [-4.608, 0.903, -5.325], [-10.766, -0.892, -4.724], [-7.69, -0.884, -4.719], [-9.224, 1.769, -4.737], [-4.615, -0.883, -4.719], [-6.155, 1.779, -4.722], [-1.544, 4.438, -4.734], [-3.073, 1.786, -4.715], [-10.765, -0.888, -2.836], [-7.69, -0.888, -2.836], [-9.227, 1.776, -2.836], [-4.614, -0.888, -2.836], [-6.152, 1.776, -2.836], [-1.538, 4.44, -2.836], [-3.076, 1.776, -2.836], [-9.227, 0.0, -2.205], [-6.152, 0.0, -2.205], [-7.69, 2.664, -2.205], [-3.076, 0.0, -2.205], [-4.614, 2.664, -2.205], [0.0, 0.0, -2.205], [-1.538, 2.664, -2.205], [-9.227, 0.0, -0.312], [-6.152, 0.0, -0.312], [-7.69, 2.664, -0.312], [-3.076, 0.0, -0.312], [-4.614, 2.664, -0.312], [0.0, 0.0, -0.312], [-1.538, 2.664, -0.312], [-10.765, -0.888, 0.312], [-7.69, -0.888, 0.312], [-9.227, 1.776, 0.312], [-4.614, -0.888, 0.312], [-6.152, 1.776, 0.312], [-1.538, 4.44, 0.312], [-3.076, 1.776, 0.312], [-10.765, -0.888, 2.199], [-7.69, -0.888, 2.199], [-9.227, 1.776, 2.199], [-4.614, -0.888, 2.199], [-6.152, 1.776, 2.199], [-1.538, 4.44, 2.199], [-3.076, 1.776, 2.199], [-1.538, 0.888, 2.83], [-9.227, -1.776, 2.83], [-10.765, 0.888, 2.83], [-6.152, 3.552, 2.83], [-7.69, 0.888, 2.83], [-3.076, 3.552, 2.83], [-4.614, 0.888, 2.83], [-1.535, 0.89, 4.738], [-9.23, -1.777, 4.724], [-10.763, 0.886, 4.726], [-6.151, 3.554, 4.72], [-7.685, 0.89, 4.723], [-3.072, 3.551, 4.719], [-4.609, 0.889, 4.729], [-10.76, -0.884, 5.364], [-7.694, -0.887, 5.34], [-9.225, 1.772, 5.346], [-4.607, -0.894, 5.344], [-6.145, 1.783, 5.349], [-1.536, 4.435, 5.354], [-3.075, 1.784, 5.359], [-7.695, -0.885, 7.221], [-4.604, -0.895, 7.227], [-1.537, 4.431, 7.242], [-6.144, 1.787, 7.242], [-9.222, 1.772, 7.235], [-3.077, 1.791, 7.256], [-10.752, -0.884, 7.27], [-6.146, -0.008, 7.823], [-3.074, 0.013, 7.855], [-7.694, 2.672, 7.85], [0.001, 5.314, 7.865], [-1.532, 2.655, 7.905], [-9.205, 0.012, 7.896], [-4.614, 2.672, 7.914], [-6.146, -0.026, 9.665], [-3.076, 0.011, 9.722], [-0.012, 5.279, 9.743], [-7.705, 2.662, 9.741], [-1.537, 2.619, 9.83], [-9.194, 0.003, 9.836], [-4.635, 2.662, 9.869], [-4.615, -0.815, 10.39], [-7.611, -0.914, 10.396], [-6.216, 1.704, 10.369], [-1.592, 4.403, 10.413], [-10.728, -0.961, 10.429], [-9.241, 1.818, 10.442], [-3.089, 1.738, 10.551], [-6.432, 1.163, 12.289], [-2.754, 3.861, 12.312], [-4.907, 2.92, 12.35], [-10.101, -1.512, 12.328], [-8.635, 0.245, 12.379], [-1.418, 0.295, 12.594], [-7.891, 2.891, 12.693], [-2.853, 2.104, 12.741], [-4.258, 0.181, 12.783], [-0.694, 2.913, 12.836], [-10.102, 2.101, 12.822], [-6.486, -0.556, 12.816], [-7.746, -0.689, 14.169], [-4.155, 1.987, 14.172], [-0.568, 4.633, 14.271], [-6.367, 1.205, 14.373], [-9.952, -1.461, 14.41], [-2.8, 3.838, 14.43], [-9.23, 1.134, 14.733], [-5.646, 3.798, 14.726], [-2.061, 1.139, 14.766], [-7.851, 3.0, 14.91], [-4.263, 0.338, 14.934], [-0.671, 2.999, 14.982], [-1.954, 2.899, 16.253], [-9.117, 2.896, 16.225], [-5.544, 0.234, 16.216], [-0.567, 4.772, 16.436], [-7.754, -0.554, 16.387], [-4.173, 2.11, 16.408], [-3.43, -0.615, 16.786], [-10.597, -0.615, 16.802], [-7.02, 2.052, 16.777], [-2.053, 1.249, 16.983], [-9.226, 1.252, 16.969], [-5.642, 3.916, 16.957], [-3.343, 1.155, 18.25], [-10.508, 1.156, 18.256], [-6.927, -1.506, 18.236], [-1.957, 3.021, 18.439], [-9.132, 3.025, 18.424], [-5.553, 0.359, 18.419], [-4.814, 2.966, 18.805], [-1.227, 0.305, 18.827], [-8.398, 0.307, 18.811], [-3.438, -0.494, 18.996], [-10.614, -0.488, 19.004], [-7.026, 2.175, 18.988], [-4.724, -0.594, 20.263], [-1.138, 2.078, 20.275], [-8.313, 2.084, 20.264], [-3.347, 1.273, 20.458], [-10.524, 1.287, 20.458], [-6.933, -1.382, 20.446], [-6.195, 1.225, 20.831], [-2.615, 3.882, 20.843], [-9.8, -1.433, 20.84], [-4.82, 3.083, 21.02], [-1.24, 0.433, 21.033], [-8.424, 0.443, 21.007]]}}], "notes_on_the_results": {"notes": ["the search could add or remove atoms at the chemical potentials given, as if from a reservoir, and the interface energy includes what that gained; had the two crystals been their only source, with pure elements left over, the same cells would give 3.46 J/m², or less if those elements reacted in turn"]}, "run_times": ["structure search with the learned potential PET-MAD, 3 runs (203 to 263 atoms): 757 to 1,192 s each on 16 vCPUs (AMD EPYC, Intel Xeon).", "r²SCAN relaxation in our DFT code (203 atoms): 441 s on 16 vCPUs (AMD EPYC).", "r²SCAN single point in our DFT code (203 atoms): 1,482 s on 16 vCPUs (AMD EPYC)."]}